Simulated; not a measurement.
{"formula": "CH6N8O5", "space_group": "P2_1/m", "property": "Bader charges", "method": {"name": "r²SCAN+rVV10, with Bader's analysis of the density", "program": "our DFT code", "known_error": "In our tests on over 100 crystals, our DFT code's and VASP's mean charges of an element differed by 0.01 e in the median, and by about 0.3 e at most, in perchlorates, where our DFT code's match a calculation with all the electrons."}, "notes": ["Sites are numbered by element in the order of the structure's list, and are given only where an element's atoms differ by 0.05 e or more.", "A Bader charge is not an oxidation state: in a salt it's usually smaller, and in an alloy it also counts how the atoms share the space.", "Our own script averages the atoms' charges, and gives any maximum of the density on a bond between two like atoms of a non-metal or metalloid to those atoms.", "The remaining notes are on the crystal's structure and ground state.", "In a crystal of molecules, the gap in r²SCAN+rVV10 was typically 35 to 45% narrower than by G₀W₀ in our tests."], "structure": {"cell": {"a": 7.184, "b": 5.739, "c": 9.818, "beta": 110.46}, "sites": [["C", "2e", 0.094, 0.25, 0.1512], ["H", "2e", 0.034, 0.25, 0.7571], ["H", "2e", 0.2034, 0.25, 0.3713], ["H", "2e", 0.2539, 0.25, 0.0203], ["H", "2e", 0.2512, 0.25, 0.7635], ["H", "2e", 0.3965, 0.25, 0.2086], ["H", "2e", 0.9446, 0.25, 0.2943], ["O", "2e", 0.1698, 0.25, 0.8242], ["O", "2e", 0.3687, 0.25, 0.6057], ["O", "2e", 0.6893, 0.25, 0.7138], ["O", "2e", 0.6927, 0.25, 0.3113], ["O", "2e", 0.8822, 0.25, 0.5377], ["N", "2e", 0.0792, 0.25, 0.2809], ["N", "2e", 0.2626, 0.25, 0.1267], ["N", "2e", 0.5387, 0.25, 0.4637], ["N", "2e", 0.5414, 0.25, 0.6042], ["N", "2e", 0.5977, 0.25, 0.0094], ["N", "2e", 0.7173, 0.25, 0.4437], ["N", "2e", 0.7613, 0.25, 0.0291], ["N", "2e", 0.9306, 0.25, 0.0241]], "relaxed_in": "r²SCAN+rVV10", "starting_structure": "a measured one from the Crystallography Open Database"}, "values": {"mean_charges_e": {"C": 1.83, "H": 0.55, "O": -0.65, "N": -0.23}, "charges_of_unlike_sites_e": {"H1": 0.62, "H2": 0.5, "H3": 0.54, "H4": 0.62, "H5": 0.51, "H6": 0.52, "O1": -1.22, "O2": -0.54, "O3": -0.48, "O4": -0.55, "O5": -0.48, "N1": -1.32, "N2": -1.32, "N3": -0.17, "N4": 0.67, "N5": 0.2, "N6": 0.67, "N7": -0.14, "N8": -0.46}, "mean_basin_volumes_Å3": {"C": 4.4, "H": 2.3, "O": 15.9, "N": 11.5}}, "ground_state": {"method": "r²SCAN+rVV10", "program": "our DFT code", "energy_above_hull_meV_per_atom": 498, "magnetic_order": "none"}, "run_times": {"this_property": ["Our DFT code, r²SCAN+rVV10 single point with Bader charges (40 atoms, 96 k-points): 24 s on 16 vCPUs (Intel Xeon)."]}}